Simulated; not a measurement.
{"formula": "BaCuF6", "space_group": "P-1", "property": "orbital make-up of the electronic states", "method": {"name": "r²SCAN, with Löwdin's projections of the states", "program": "our DFT code", "known_error": "In our tests on 61 crystals, our DFT code and VASP agreed within 0.05 eV on a centre and 1 point on a share nine times in ten, but another choice of orbitals often changes a share by 10 to 60% of itself, and typically moves a centre by 0.1 eV, or by 0.3 for an early metal's d and 0.7 for a metal's p."}, "notes": ["Our DFT code projects the states on free atoms' orbitals, made orthogonal by Löwdin's method, and our own script averages over energy, so counts and shares are approximate.", "A shell's centre is the mean energy of the middle 80% of its filled states, over all its element's atoms, and its marks are the means around their 10% and 90% points. Its count includes its share of the bonds, so a formally empty shell has one too.", "What a shell has below the lowest energy that is counted, as in the 2s bands of N, O and F, is left out, so its count can be short.", "Energies are from the valence-band top, and states are counted down to −12 eV, or −17 for Ba 5p. A shell may have gaps between its marks, so its centre is a mean and needn't be a level. Weight in a distant band can pull a mark far out, and the centre too.", "The shares of the highest filled and the lowest empty state are means over any states that are degenerate with them. Those within 0.3 eV can differ, since a flatter band nearby can outweigh that state.", "The rest of the states lies in shells that aren't named, such as most elements' outer s, or in no orbital, as between the atoms. Most metals' empty p shells aren't projected on, so their neighbours' counts and shares take in part of that weight.", "The empty d shell of Ba is projected on for the shares, and not for the counts.", "The d shell of Ba is wide enough to take in part of the neighbours' states, so its weight in the filled states can be too high.", "These states are calculated without spin–orbit coupling, which would split Ba 5p.", "The remaining notes are on the crystal's structure and ground state.", "r²SCAN can choose the wrong magnetic order, or give one to a crystal that really has none."], "caution": "The crystal's structure or ground state is in some doubt; see the notes after the results.", "values": {"filled_shells": {"Ba 5p": {"electrons_per_atom": 6.0, "centre_eV": -8.81, "lower_mark_eV": -8.9, "upper_mark_eV": -7.6}, "Cu 3d": {"electrons_per_atom": 8.6, "centre_eV": -4.24, "lower_mark_eV": -5.7, "upper_mark_eV": -1.3}, "F 2p": {"electrons_per_atom": 5.6, "centre_eV": -2.04, "lower_mark_eV": -4.6, "upper_mark_eV": -0.7}}, "shares_within_0.3_eV_of_the_valence_band_top_percent": {"F 2p": 70, "Cu 3d": 27, "Ba 5d": 1, "the rest": 2}, "shares_within_0.3_eV_of_the_conduction_band_bottom_percent": {"F 2p": 62, "Cu 3d": 34, "Ba 5d": 1, "the rest": 3}, "shares_of_the_highest_filled_state_percent": {"F 2p": 71, "Cu 3d": 26, "the rest": 3}, "shares_of_the_lowest_empty_state_percent": {"F 2p": 61, "Cu 3d": 35, "Ba 5d": 2, "the rest": 3}}, "structure": {"cell": {"a": 4.655, "b": 4.839, "c": 4.952, "alpha": 97.47, "beta": 98.89, "gamma": 98.61}, "sites": [["Ba", "1a", 0, 0, 0], ["Cu", "1h", 0.5, 0.5, 0.5], ["F", "2i", 0.185, 0.5669, 0.282], ["F", "2i", 0.2782, 0.1919, 0.5661], ["F", "2i", 0.4235, 0.731, 0.8158]], "relaxed_in": "r²SCAN", "starting_structure": "a calculated one from the Open Quantum Materials Database"}, "ground_state": {"method": "r²SCAN", "program": "our DFT code", "energy_above_hull_meV_per_atom": 2, "magnetic_order": "antiferromagnetic"}, "notes_on_the_results": {"notes": ["The highest energy at which Ba 5p holds most of the states is −8.63 eV, and the next band begins 2.55 eV above that.", "The remaining notes are on the crystal's structure and ground state.", "Without a U, the gap in r²SCAN of a compound with moments on an open d shell can be several times too narrow."]}, "run_times": {"this_property": ["Our DFT code, r²SCAN single point with density of states, 2 runs (16 atoms, 120 k-points, 864-point k-mesh for the density of states, spin-polarised): 51 to 54 s each on 16 vCPUs (AMD EPYC).", "Of these, the runs added for the analysis of the shells (methods run: r²SCAN) used 14 vCPU-minutes.", "Of these, the runs added for the analysis of the band edges (methods run: r²SCAN) used 14 vCPU-minutes.", "A calculation may also rest on runs that weren't added for it."]}}